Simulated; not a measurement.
{"formula": "Sc2Se3", "space_group": "P-31c", "property": "effective masses", "method": {"name": "r²SCAN without spin–orbit coupling or phonons, as the bare bands' conductivity masses, averaged over each edge's carriers at 300 K", "program": "The DFT code and BoltzTraP2 26.3.1", "known_error": "In our tests against HSE06 with spin–orbit coupling, r²SCAN's mean masses were 8% off for the electrons of 12 semiconductors and 13% off for the holes of nine, which were mostly too light."}, "notes": ["A carrier's mass is the harmonic mean over directions.", "The distance to the next band is the least at one k-point, among the states within 0.1 eV of the edge.", "Spin–orbit coupling splits a degenerate valence top, and can make the holes' density-of-states mass lighter.", "Coordinates of k are in the reciprocal axes of the conventional cell.", "The remaining notes are on the crystal's structure and ground state.", "The gap in r²SCAN is typically 20 to 30% too narrow, by our tests."], "caution": "The crystal's structure or ground state is in some doubt; see the notes after the results.", "values": {"electron_mass_mₑ": 1.2, "electron_masses_by_direction_mₑ": {"in the ab plane": 1.0, "along c": 1.8}, "electron_density_of_states_mass_mₑ": 2.9, "effective_density_of_conduction_states_at_300_K_per_cm3": 1.2e+20, "conduction_bottom_at": "near k = (0.33, 0.33, 0.42)", "distance_to_the_next_conduction_band_eV": 0.0, "hole_mass_mₑ": 0.5, "hole_masses_by_direction_mₑ": {"in the ab plane": 0.38, "along c": 1.3}, "hole_density_of_states_mass_mₑ": 0.87, "effective_density_of_valence_states_at_300_K_per_cm3": 2e+19, "valence_top_at": "Γ", "distance_to_the_next_valence_band_eV": 0.0}, "structure": {"cell": {"a": 6.687, "c": 12.734}, "sites": [["Sc", "2b", 0, 0, 0], ["Sc", "2c", "1/3", "2/3", 0.25], ["Sc", "4f", "1/3", "2/3", 0.5166], ["Se", "12i", 0.0179, 0.342, 0.1204]], "relaxed_in": "r²SCAN", "starting_structure": "a calculated one from the Open Quantum Materials Database"}, "ground_state": {"method": "r²SCAN", "program": "dft", "energy_above_hull_meV_per_atom": 19, "magnetic_order": "none"}, "notes_on_the_results": {"notes": ["Two bands meet at the conduction bottom, to within 5 meV.", "Two bands meet at the valence top, to within 5 meV.", "The remaining notes are on the crystal's structure and ground state.", "The crystal lies 19 meV per atom above another structure of this formula, one from the Materials Project in space group Fddd."]}, "run_times": {"this_property": ["r²SCAN single point with band energies, 6 runs (20 atoms, 32 k-points): from 11 s (bands at 24 k-points) to 87 s (bands at 320 k-points) on 16 vCPUs (AMD EPYC), summing to 3.8 min.", "BoltzTraP2, band interpolation and Boltzmann transport (20 atoms, 10 bands, 328 irreducible k-points): 19 s on 4 vCPUs (AMD EPYC).", "Together these used 63 vCPU-minutes."]}}